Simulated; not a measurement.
{"formula": "FeNb3S6", "space_group": "P6_322", "property": "surface energy and work function", "of": {"face": "(1 0 -1 1)", "terminations": ["S, with Nb at 0.59 Å, S at 0.78 Å, S at 1.19 Å, Nb at 1.37 Å, S at 1.56 Å and Fe at 1.76 Å beneath it as cut", "S, with Nb at 0.60 Å, S at 0.77 Å, S at 1.20 Å, Nb at 1.37 Å, S at 1.55 Å, S at 1.97 Å, Nb at 2.15 Å, S at 2.33 Å and Fe at 2.54 Å beneath it as cut"]}, "method": {"name": "r²SCAN on a slab", "program": "dft", "known_error": "In our r²SCAN tests on four faces of Fe and Ni, work functions were 0.25 to 1.0 eV too low, and Fe's mean surface energy matched measurement; other magnets' are untested."}, "notes": ["The slab was started in the crystal's magnetic order, and no other was tried at the face.", "The surface stress is rough: in our test on one face of a metal, it went from 0.8 to 1.9 N/m with the mesh and the thickness.", "The moments are sizes, for each element's outermost atoms, however deep those lie. Each is within a sphere whose radius is about 0.4 of its atom's shortest bond, so a change in that bond at the face changes the value by that alone.", "The cut isn't flat, but goes round some atoms.", "The cut breaks 10.4 Nb–Nb (3.35 to 3.36 Å), 10.4 Nb–S (2.48 to 2.50 Å) and 3.9 Fe–S (2.44 Å) bonds per nm², for the two new faces together.", "The slab's two sides differ, so its energy and stress are their means, and any pair of numbers is in the order of the terminations.", "The slab is bare and stoichiometric. A learned potential (PET-OMat) chose its cut and starting positions, from which r²SCAN relaxed it, with its middle held. A reconstruction may have been missed, and no other thickness was tried.", "The remaining notes are on the crystal's structure and ground state.", "Without a U, r²SCAN can turn an insulating sulfide or selenide with moments into a metal, as r²SCAN did GaV₄S₈ in our tests, though most such metals had no gap in HSE06 either.", "r²SCAN can give a metal moments that are too large, or that the real one lacks, and can choose the wrong order."], "caution": "The crystal's structure or ground state is in some doubt; see the notes after the results.", "structure": {"cell": {"a": 5.805, "c": 12.242}, "sites": [["Fe", "2c", "1/3", "2/3", 0.25], ["Nb", "2a", 0, 0, 0], ["Nb", "4f", "1/3", "2/3", 0.5021], ["S", "12i", -0.001, 0.3321, 0.6275]], "relaxed_in": "r²SCAN", "starting_structure": "a measured one from the Crystallography Open Database", "slab": {"atoms": 80, "thickness_A": 18.6, "surface_cell": {"a": 5.81, "b": 13.55, "gamma": 102.4}}}, "values": {"mean_surface_energy_J_per_m2": 1.36, "work_function_eV": [4.51, 4.56], "mean_tensile_surface_stress_averaged_over_directions_N_per_m": 0.3, "outer_atoms_move_out_from_slab_middle_A": [{"S": 0.05}, {"S": 0.05}], "moment_within_spheres_of_topmost_atoms_μB": [{"Fe": 3.13}, {"Fe": 3.1}], "their_moment_within_spheres_in_the_crystal_μB": [{"Fe": 3.26}, {"Fe": 3.26}]}, "ground_state": {"method": "r²SCAN", "program": "dft", "energy_above_hull_meV_per_atom": 0, "magnetic_order": "antiferromagnetic"}, "notes_on_the_results": {"notes": ["Another cut of this face gives 1.35 J/m², as the mean of its two sides.", "The remaining notes are on the crystal's structure and ground state.", "In its magnetic order, a distortion shifts atoms by up to 0.01 Å, which is averaged out in the structure that is given."]}, "run_times": {"this_property": ["The learned potential PET-OMat, first guess at the structure, which DFT may not use (40 atoms): 9 s on 4 vCPUs (AMD EPYC).", "The learned potential PET-OMat, screening and relaxations of candidate slabs, 5 runs: from 9 s (at most 96 atoms) to 2.6 min (at most 153 atoms, 3 faces) on 16 vCPUs (AMD EPYC), summing to 7.3 min.", "r²SCAN relaxation in a fixed cell (40 atoms, 28 k-points, spin-polarised, cell with vacuum, 5 steps): 15 s on one H100 GPU.", "r²SCAN relaxation in a fixed cell (40 atoms, 28 k-points, spin-polarised, cell with vacuum, 7 steps): 5.8 min on 16 vCPUs (AMD EPYC).", "r²SCAN single point (40 atoms, 60 k-points, spin-polarised, cell with vacuum): 4.0 min on 16 vCPUs (AMD EPYC).", "r²SCAN single point (40 atoms, 360 k-points, spin-polarised): 7.0 min on 32 vCPUs (AMD EPYC).", "r²SCAN single point (40 atoms, 60 k-points, spin-polarised, cell with vacuum): 16 s on one H100 GPU.", "r²SCAN relaxation in a fixed cell, 3 runs (120 atoms, 12 k-points, spin-polarised, cell with vacuum): from 11 min (6 steps) to 25 min (7 steps) on 32 vCPUs (Intel Xeon), summing to 50 min.", "r²SCAN relaxation in a fixed cell, 2 runs (80 atoms, 21 k-points, spin-polarised, cell with vacuum): 27 min (12 steps) and 59 min (21 steps) on 16 vCPUs (Intel Xeon).", "r²SCAN single point, 7 runs (spin-polarised): from 4.6 min (40 atoms, 260 k-points) to 31 min (120 atoms, 20 k-points, cell with vacuum) on 16 vCPUs, summing to 1.8 h.", "Together these used 87 vCPU-hours and 30 s of an H100.", "These runs were for 7 cuts of its faces together."]}}